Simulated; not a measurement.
{"formula": "Lu2O3", "space_group": "Ia-3", "property": "vacancy", "of": {"defect": "Lu vacancy", "site": ["Lu", "24d", 0.2831, 0, 0.25], "charge": 0}, "method": {"name": "r²SCAN supercell, relaxed in a fixed cell", "program": "dft", "known_error": "In 25 pure metals the vacancy's energy was 0.3 eV from the measured one on average and up to 1.1 eV off, and five vacancies other than O's in compounds with a gap were 0.2 to 1.1 eV too low; no alloy or metallic compound was checked, and of magnetic compounds only two oxides, whose O vacancies were 0.3 and 0.9 eV too high."}, "notes": ["It is in a supercell of 80 atoms that repeats every 10.4 Å.", "In the compound the chemical potential of Lu is at most its element's, and wherever it is lower, the vacancy costs less by as much.", "Only the neutral defect was calculated, though in a crystal with a gap a charged one may cost less.", "An element's sites are numbered in the order in which the structure lists them.", "The remaining notes are on the crystal's structure and ground state.", "The gap in r²SCAN is typically 20 to 30% too narrow, by our tests."], "caution": "Some of these results are doubtful; see the notes after them.", "values": {"formation_energy_with_its_atom_put_in_its_element_eV": 13.95, "the_same_with_no_atom_moved_eV": 15.3, "element_as": "hcp Lu (space group P6_3/mmc, ferromagnetic in r²SCAN, unlike the real metal; the moments lower that metal by about 25 meV per Lu atom)", "change_of_net_moment_muB": 1.0}, "structure": {"cell": {"a": 10.359}, "sites": [["Lu", "8a", 0, 0, 0], ["Lu", "24d", 0.2831, 0, 0.25], ["O", "48e", 0.0975, 0.1417, 0.6299]], "relaxed_in": "r²SCAN", "starting_structure": "a calculated one from the Materials Project"}, "ground_state": {"method": "r²SCAN", "program": "dft", "energy_above_hull_meV_per_atom": 0, "magnetic_order": "none"}, "notes_on_the_results": {"notes": ["Of the sites that DFT relaxed, the cheapest is Lu2.", "Relaxing moves the nearest atoms: 6 O by between 0.21 Å inwards and 0.30 Å outwards. That counts only the distance from the site, and the whole move is up to 0.89 Å. The distances that shorten by 0.4 Å or more, to under 3.6 Å, are 1 O–O from 3.02 to 1.34 Å, 2 Lu–O from 3.90 to 3.37 Å, 4 Lu–O from 4.09 to 3.40 Å and 2 O–O from 3.42 to 2.99 Å.", "The crystal's gap in r²SCAN is 4.10 eV, and the vacancy leaves 1.0 empty states in it, about 0.8 eV above the valence band. Its filled levels lie up to about 0.1 eV above the valence band.", "Many real oxides, nitrides and halides trap a hole on one or two anions beside a cation's vacancy, and a functional without exact exchange tends to spread it. So such a vacancy's empty levels may lie much deeper in the gap, and nothing here shows that it is a shallow acceptor.", "A learned potential (PET-OMat) gave DFT its first guesses. It also pushed the atoms around this vacancy to look for other minima, and the lowest that it reached in that way led DFT to the form that counts. Such a search can miss a still lower one. Six further starting structures for DFT had a new bond between two of the vacancy's anions. Those gave no clearly lower form. Also relaxed: Lu1 from its first guess, 0.31 eV higher (its largest move is O's 0.29 Å); Lu2 from its first guess, 0.42 eV higher (its largest move is O's 0.29 Å); Lu1 from a pushed guess, 0.73 eV higher (its largest move is O's 1.56 Å and its shortest new contact is O–O at 1.36 Å); Lu1 from a starting structure with bonded anions, 0.80 eV higher; Lu2 from a starting structure with bonded anions, 0.86 eV higher; Lu2 from a starting structure with bonded anions, 1.15 eV higher; Lu2 from a starting structure with bonded anions, 1.29 eV higher.", "The remaining notes are on the crystal's structure and ground state.", "Only estimates put some other structures of this formula higher, so one may still be lower. They rest partly on a stored DFT result in the DFT code's r²SCAN+rVV10, shifted by a fit to the scale of the DFT code's r²SCAN, and partly on a structure that a learned potential relaxed, and DFT didn't."]}, "run_times": {"this_property": ["The learned potential PET-OMat, relaxations of a supercell with a vacancy (79 atoms, 2 defect positions): 56 s on 16 vCPUs (AMD EPYC).", "r²SCAN relaxation in a fixed cell, 21 runs (2×2×2 k-mesh): from 33 s (79 atoms, 4 steps) to 7.3 min (79 atoms, spin-polarised, 17 steps) on 16 vCPUs (AMD EPYC), summing to 57 min.", "r²SCAN single point, 27 runs (79 atoms, spin-polarised): from 43 s to 2.7 min (both of those: 2×2×2 k-mesh) on 16 vCPUs (AMD EPYC), summing to 45 min.", "r²SCAN single point, 2 runs (40 atoms): 19 s (16 k-points) and 26 s (54 k-points) on 4 vCPUs (AMD EPYC).", "Together these used 28 vCPU-hours.", "Its runs, timed or not, include those on the perfect crystal, but not any shared ones behind its element's energy."]}}